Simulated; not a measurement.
{"material": "amorphous SiO₂/largely crystalline HfO₂ with an oxide layer of 75% Bi and 25% La", "family": "dipole layers between amorphous silica and largely crystalline hafnia", "design": {"dopant": "La", "codopant": "Bi", "share": 75}, "added_cations_1e14_per_cm2": {"Bi": 5.44, "La": 1.81}, "method": "Learned potentials made this structure. NEP89 quenched the two films, and PET-MAD relaxed them, and then, with every mass set to 25 u, melted the middle of the stack at 5000 K, held it at 3200 K for 4.5 ps, cooled it to 1400 K in 9 ps and then to 100 K, and relaxed it. r²SCAN at 500 eV (PAW, Γ point, dipole correction) then relaxed it for up to 12 steps, towards 0.12 eV/Å. Atoms tagged 0 stayed where the potentials put them, and those tagged 2 moved as one body. The undoped stacks' and crystalline oxides' values were calculated beforehand in the DFT code, with the same PAW files. A threshold shift is the vacuum step of a blank, which is the same stack with a layer of HfO₂, less this stack's.", "check_against_measurements": "This method missed its check: for six elements, differences between mean shifts were 0.32 V off, where 0.25 was allowed and predicting no change gives 0.44. That supports a large change's direction, and not its size. The other quantities are unchecked. No measured shift was compared for Bi.", "limits": "There is no silicon channel, gate metal or fixed charge, and the layer was put at the interface by hand. The potentials have no explicit long-range electrostatics. PET-MAD's energies favour large dipoles more than r²SCAN's do, so it probably exaggerates differences between layers. The slab's free faces can set its gap. The melt's height is fixed by an assumed volume for each oxide, which the added thickness mostly repeats.", "note": "This is one small glass. Its step scatters from glass to glass by 0.6 to 1.2 V, depending on the layer, so only the mean of many is a prediction. A state's shares are as the DFT code divides it among the atoms, and another division would give other shares.", "zero_of_the_shifts": "The blank only adds HfO₂ to HfO₂, which should shift nothing, yet its vacuum step lies 0.26 ± 0.05 V from that of the stack with no layer, for an unknown cause. So the zero of these shifts is unsure by about that much, and those from the blank were mostly more negative than the measured ones.", "threshold_shift_of_all_cells_V": {"mean": -0.705, "standard_error": 0.06, "cells": 126, "mean_from_the_stack_with_no_layer": -0.448}, "r2SCAN": {"vacuum_step_hafnia_less_silica_eV": -1.102, "slab_gap_eV": 3.443, "highest_filled_state_shares": {"Si": 0.0, "O": 0.81, "Hf": 0.04, "La": 0.0, "Bi": 0.14}, "lowest_empty_state_shares": {"Si": 0.02, "O": 0.42, "Hf": 0.03, "La": 0.0, "Bi": 0.53}, "threshold_shift_V": -0.525, "largest_force_left_eV_per_angstrom": 0.085, "dopants": {"Bi": {"effective_coordination_number": 3.95, "oxygen_bond_angstrom": 2.194, "share_of_its_oxygens_on_Si": 0.25, "share_of_its_oxygens_on_Hf": 0.65}, "La": {"effective_coordination_number": 6.57, "oxygen_bond_angstrom": 2.48, "share_of_its_oxygens_on_Si": 0.33, "share_of_its_oxygens_on_Hf": 0.58}}, "Si_O_Si_bridges": 44, "oxygens_on_one_Si": 8, "O_O_bonds": 0}, "structure_from_the_learned_potentials": {"cell_angstrom": [10.5, 10.5, 30.0], "elements": "Si Si O O Si O O Si O Si Si Si O O O O Si Si O O O O Si O O O O O Si O Si O O O O O Si O Si O Si O O O O O O O O O Si O Si Si Si Si O Si O O O O O Si Si O O O O O O Si O O O O O O Hf O O O O O Hf O O Hf O Hf O O Hf O O O Hf Hf O Hf Hf O O Hf O O O O Hf Hf O Hf Hf Hf O O O O Hf O O O O O O O Hf O Hf Hf O O Hf O O O O Hf Hf Hf O Hf O O La Bi O Bi O O O O Bi O Bi O O Bi O O O La O Bi", "tags": "10011110111001011101001010100101101010011100011111101000111000010011101011221221211222222111112112122221121222212121111222111111212221212121112211111111111111111111", "positions_angstrom": [[2.339, 1.204, 15.112], [10.06, 7.42, 6.492], [2.42, 7.739, 7.631], [3.774, 8.23, 9.958], [8.846, 1.374, 11.734], [0.519, 3.446, 9.637], [6.175, 5.572, 10.336], [6.4, 3.985, 7.039], [6.262, 0.281, 10.963], [2.981, 0.334, 12.23], [6.108, 0.598, 12.539], [7.18, 6.887, 6.186], [9.618, 8.591, 7.544], [4.493, 0.944, 12.537], [2.889, 2.609, 8.555], [0.521, 9.513, 9.909], [10.099, 3.905, 10.889], [7.158, 4.361, 9.842], [6.654, 5.325, 6.096], [0.224, 5.201, 11.665], [2.307, 5.9, 5.835], [6.117, 7.909, 5.455], [4.826, 5.234, 11.266], [0.992, 3.598, 7.029], [4.001, 4.253, 10.254], [8.722, 7.001, 5.626], [8.587, 6.13, 12.867], [6.251, 1.048, 8.603], [8.091, 9.01, 7.909], [5.387, 4.753, 12.696], [3.432, 8.661, 8.481], [2.285, 0.762, 10.814], [2.151, 0.914, 13.487], [0.709, 1.144, 8.476], [6.362, 2.997, 10.311], [4.889, 4.062, 7.608], [10.001, 6.609, 12.238], [2.571, 5.163, 8.309], [4.986, 8.916, 6.08], [6.565, 7.52, 14.343], [1.578, 0.14, 9.446], [9.366, 10.323, 11.78], [0.806, 8.001, 5.588], [0.138, 6.085, 7.253], [6.625, 2.439, 6.458], [6.28, 10.028, 13.758], [8.415, 1.546, 10.166], [3.046, 5.374, 18.632], [9.892, 2.614, 11.95], [8.619, 4.423, 10.49], [3.852, 8.006, 11.522], [2.778, 10.134, 8.474], [9.552, 9.206, 10.547], [1.266, 2.675, 8.364], [3.678, 4.028, 8.675], [6.469, 0.862, 6.978], [3.694, 6.401, 11.662], [5.466, 8.585, 13.775], [1.908, 10.346, 15.871], [7.447, 4.266, 8.238], [7.717, 10.283, 6.922], [4.834, 8.659, 7.687], [3.55, 8.438, 5.394], [6.808, 1.468, 9.998], [1.484, 5.181, 7.083], [7.299, 7.582, 7.672], [0.539, 7.348, 13.208], [8.292, 9.369, 9.494], [3.935, 1.366, 15.574], [5.354, 0.035, 6.053], [5.299, 8.281, 12.193], [2.321, 7.546, 6.016], [8.206, 6.319, 15.887], [7.901, 4.366, 20.889], [3.683, 4.36, 24.555], [6.128, 7.854, 24.603], [10.376, 0.874, 20.791], [6.448, 6.102, 22.791], [7.565, 0.854, 23.071], [5.93, 7.812, 17.084], [3.727, 6.099, 22.594], [2.675, 9.868, 18.902], [5.33, 6.299, 18.944], [8.982, 9.602, 22.594], [7.566, 4.353, 23.077], [8.936, 7.854, 24.552], [3.682, 0.855, 24.546], [2.317, 7.851, 23.072], [6.123, 0.85, 24.596], [1.413, 4.217, 19.384], [5.328, 9.51, 19.017], [5.143, 0.874, 20.608], [9.243, 9.628, 20.441], [0.164, 2.62, 18.913], [8.93, 0.856, 24.547], [0.146, 9.792, 18.805], [1.251, 8.071, 18.779], [10.23, 6.102, 24.18], [0.522, 6.054, 19.033], [2.317, 4.353, 23.077], [4.982, 9.6, 24.174], [6.447, 2.604, 22.788], [1.202, 9.603, 22.793], [9.2, 2.604, 20.464], [10.384, 4.336, 20.744], [6.127, 4.349, 24.606], [0.113, 7.584, 16.965], [8.976, 2.607, 22.594], [4.979, 6.101, 24.182], [2.313, 0.854, 23.075], [3.726, 2.61, 22.596], [9.373, 6.164, 20.497], [7.568, 7.852, 23.076], [4.05, 2.543, 20.434], [1.198, 6.102, 22.785], [2.59, 0.835, 20.984], [8.128, 6.377, 18.904], [7.879, 7.878, 20.981], [1.3, 0.918, 19.37], [8.934, 4.36, 24.552], [3.73, 9.6, 22.59], [1.196, 2.603, 22.785], [2.605, 7.761, 20.571], [5.132, 7.829, 20.864], [2.641, 2.523, 19.012], [7.932, 2.382, 18.903], [4.193, 6.132, 17.124], [2.606, 4.378, 20.983], [10.229, 9.602, 24.182], [3.972, 6.082, 20.467], [0.878, 7.85, 24.602], [0.873, 0.854, 24.604], [4.979, 2.603, 24.181], [5.115, 4.273, 20.543], [0.877, 4.35, 24.602], [6.332, 0.471, 17.041], [3.686, 7.853, 24.545], [3.952, 9.562, 20.505], [10.228, 2.603, 24.179], [6.583, 7.876, 19.372], [2.849, 7.776, 17.35], [6.638, 0.767, 19.118], [6.453, 9.601, 22.783], [8.976, 6.104, 22.594], [4.192, 9.753, 16.904], [7.094, 5.379, 14.019], [7.843, 0.797, 20.914], [6.67, 4.362, 19.002], [7.49, 1.548, 12.727], [4.171, 8.608, 14.706], [1.648, 2.639, 15.432], [5.426, 4.634, 16.69], [7.693, 8.33, 16.112], [10.396, 7.941, 20.501], [1.981, 4.396, 14.247], [2.917, 9.165, 12.228], [0.399, 5.368, 15.077], [9.875, 5.582, 16.912], [7.874, 9.516, 18.917], [9.588, 7.683, 11.061], [5.295, 2.379, 18.504], [1.654, 7.902, 15.075], [3.074, 5.777, 15.449], [5.663, 2.41, 16.306]]}, "structure_after_r2SCAN": {"cell_angstrom": [10.5, 10.5, 30.0], "elements": "Si Si O O Si O O Si O Si Si Si O O O O Si Si O O O O Si O O O O O Si O Si O O O O O Si O Si O Si O O O O O O O O O Si O Si Si Si Si O Si O O O O O Si Si O O O O O O Si O O O O O O Hf O O O O O Hf O O Hf O Hf O O Hf O O O Hf Hf O Hf Hf O O Hf O O O O Hf Hf O Hf Hf Hf O O O O Hf O O O O O O O Hf O Hf Hf O O Hf O O O O Hf Hf Hf O Hf O O La Bi O Bi O O O O Bi O Bi O O Bi O O O La O Bi", "tags": "10011110111001011101001010100101101010011100011111101000111000010011101011221221211222222111112112122221121222212121111222111111212221212121112211111111111111111111", "positions_angstrom": [[2.648, 0.728, 15.278], [10.06, 7.42, 6.492], [2.42, 7.739, 7.631], [3.805, 8.139, 9.921], [8.868, 1.34, 11.721], [0.553, 3.428, 9.643], [6.2, 5.529, 10.352], [6.4, 3.985, 7.039], [6.278, 0.232, 10.932], [3.044, 0.198, 12.271], [6.137, 0.522, 12.51], [7.18, 6.887, 6.186], [9.618, 8.591, 7.544], [4.53, 0.9, 12.529], [2.889, 2.609, 8.555], [0.522, 9.489, 9.892], [10.129, 3.883, 10.887], [7.184, 4.329, 9.846], [6.654, 5.325, 6.096], [0.294, 5.185, 11.596], [2.307, 5.9, 5.835], [6.117, 7.909, 5.455], [4.865, 5.141, 11.277], [0.992, 3.598, 7.029], [4.014, 4.214, 10.242], [8.722, 7.001, 5.626], [8.604, 5.895, 12.72], [6.251, 1.048, 8.603], [8.091, 9.01, 7.909], [5.389, 4.566, 12.67], [3.432, 8.661, 8.481], [2.28, 0.672, 10.889], [2.284, 0.594, 13.649], [0.709, 1.144, 8.476], [6.39, 2.967, 10.316], [4.889, 4.062, 7.608], [10.01, 6.523, 12.227], [2.571, 5.163, 8.309], [4.986, 8.916, 6.08], [6.861, 7.404, 14.242], [1.575, 0.131, 9.465], [9.39, 10.296, 11.775], [0.806, 8.001, 5.588], [0.138, 6.085, 7.253], [6.625, 2.439, 6.458], [6.345, 9.904, 13.668], [8.432, 1.508, 10.156], [3.359, 4.506, 18.486], [9.911, 2.584, 11.94], [8.658, 4.366, 10.446], [3.996, 7.914, 11.476], [2.778, 10.134, 8.474], [9.565, 9.168, 10.555], [1.266, 2.675, 8.364], [3.678, 4.028, 8.675], [6.469, 0.862, 6.978], [3.765, 6.331, 11.687], [5.696, 8.383, 13.667], [2.169, 9.915, 16.083], [7.447, 4.266, 8.238], [7.717, 10.283, 6.922], [4.834, 8.659, 7.687], [3.55, 8.438, 5.394], [6.826, 1.441, 9.998], [1.484, 5.181, 7.083], [7.299, 7.582, 7.672], [0.447, 7.242, 13.304], [8.301, 9.334, 9.5], [4.291, 0.723, 15.546], [5.354, 0.035, 6.053], [5.489, 8.134, 12.07], [2.321, 7.546, 6.016], [8.548, 5.865, 15.694], [8.257, 3.365, 20.723], [4.048, 3.35, 24.405], [6.494, 6.844, 24.453], [10.731, -0.113, 20.641], [6.813, 5.092, 22.641], [7.93, -0.156, 22.92], [6.238, 6.923, 16.959], [4.093, 5.089, 22.444], [3.012, 8.88, 18.824], [5.706, 5.281, 18.802], [9.347, 8.592, 22.444], [7.931, 3.344, 22.927], [9.301, 6.845, 24.401], [4.047, -0.155, 24.396], [2.682, 6.842, 22.922], [6.489, -0.16, 24.446], [1.763, 3.25, 19.184], [5.683, 8.539, 18.919], [5.502, -0.105, 20.499], [9.608, 8.619, 20.293], [0.508, 1.638, 18.753], [9.295, -0.154, 24.397], [0.494, 8.8, 18.695], [1.616, 7.086, 18.654], [10.595, 5.092, 24.03], [0.796, 5.047, 18.795], [2.682, 3.344, 22.927], [5.347, 8.59, 24.024], [6.812, 1.594, 22.638], [1.567, 8.593, 22.642], [9.583, 1.605, 20.307], [10.757, 3.346, 20.578], [6.492, 3.339, 24.456], [0.522, 6.79, 16.856], [9.341, 1.598, 22.444], [5.344, 5.091, 24.032], [2.679, -0.156, 22.925], [4.092, 1.6, 22.446], [9.733, 5.16, 20.328], [7.934, 6.842, 22.926], [4.387, 1.545, 20.296], [1.563, 5.092, 22.635], [2.939, -0.134, 20.833], [8.449, 5.361, 18.768], [8.237, 6.894, 20.821], [1.645, -0.061, 19.201], [9.299, 3.35, 24.402], [4.095, 8.59, 22.44], [1.562, 1.593, 22.635], [2.964, 6.76, 20.461], [5.49, 6.816, 20.729], [3.0, 1.546, 18.851], [8.283, 1.368, 18.777], [4.554, 5.312, 16.996], [2.951, 3.384, 20.807], [10.594, 8.592, 24.031], [4.318, 5.077, 20.323], [1.244, 6.84, 24.452], [1.238, -0.156, 24.454], [5.344, 1.593, 24.031], [5.475, 3.263, 20.39], [1.242, 3.34, 24.452], [6.708, -0.586, 16.876], [4.051, 6.843, 24.395], [4.305, 8.565, 20.386], [10.593, 1.593, 24.029], [6.912, 6.872, 19.235], [3.214, 6.921, 17.222], [6.981, -0.231, 19.002], [6.818, 8.591, 22.633], [9.341, 5.094, 22.444], [4.441, 8.994, 16.853], [7.172, 5.216, 13.973], [8.196, -0.252, 20.751], [7.052, 3.384, 18.877], [7.503, 1.498, 12.709], [4.379, 8.21, 14.563], [2.116, 2.229, 15.656], [5.568, 3.665, 16.495], [7.966, 7.925, 16.205], [10.76, 6.926, 20.362], [2.468, 3.72, 14.162], [3.081, 9.05, 12.21], [0.876, 4.869, 14.788], [10.165, 4.885, 16.572], [8.24, 8.488, 18.711], [9.616, 7.655, 11.092], [5.648, 1.314, 18.341], [1.952, 7.223, 14.932], [3.527, 5.174, 15.23], [6.098, 1.578, 16.199]]}, "run_times": ["melt and quench of 2 cells with the learned potential PET-MAD, 64 runs (164 atoms): 2,636 to 8,797 s each on 4 vCPUs (AMD EPYC, Intel Xeon).", "r²SCAN relaxation, 127 runs (164 atoms): 116 to 1,249 s each on 16 vCPUs (AMD EPYC, Intel Xeon).", "HSE06 single point, 4 runs (164 atoms): 659 to 1,110 s each on 16 vCPUs (Intel Xeon)."]}